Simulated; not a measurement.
{"formula": "Sr2Sc2Si2O", "space_group": "I4/mmm", "property": "electric field gradients and quadrupole couplings", "method": {"name": "r²SCAN", "program": "dft", "known_error": "In our tests on 74 crystals, 83 quadrupole couplings of various elements lay typically 10% from the measured ones, and within 25% four times in five, though small ones can be far off."}, "notes": ["The gradients are for atoms at rest. Vzz is the tensor's principal value of largest size. A coupling is the size of eQVzz/h, for the isotope's tabulated quadrupole moment Q (Stone, IAEA, INDC(NDS)-0833, 2021)."], "caution": "Some of these results are doubtful; see the notes after them.", "values": {"sites": {"Sr": {"Vzz_1e21_V_per_m2": 1.75, "asymmetry": 0.0, "isotope": "87Sr", "quadrupole_coupling_size_MHz": 12.9, "highest_NQR_line_MHz": 2.15}, "Sc": {"Vzz_1e21_V_per_m2": -1.64, "asymmetry": 0.77, "Vzz_axis": "at right angles to c (towards a neighbouring O)", "isotope": "45Sc", "quadrupole_coupling_size_MHz": 8.74, "highest_NQR_line_MHz": 1.76}, "Si": {"Vzz_1e21_V_per_m2": 0.0}, "O": {"Vzz_1e21_V_per_m2": -0.39, "asymmetry": 0.0, "isotope": "17O", "quadrupole_coupling_size_MHz": 0.241, "highest_NQR_line_MHz": 0.072}}}, "structure": {"cell": {"a": 4.388, "c": 16.301}, "sites": [["Sr", "4e", 0, 0, 0.17], ["Sc", "4c", 0, 0.5, 0], ["Si", "4e", 0, 0, 0.3839], ["O", "2a", 0, 0, 0]], "relaxed_in": "r²SCAN", "starting_structure": "a guess, made by putting other elements into another crystal's structure, and relaxing or resizing it with learned potentials"}, "ground_state": {"method": "r²SCAN", "program": "dft", "energy_above_hull_meV_per_atom": 0, "magnetic_order": "none"}, "notes_on_the_results": {"notes": ["At Si, Vzz is under 0.005 in size, and is counted as zero.", "At Sr and O, a coarser mesh of k-points may change the gradient by up to a quarter, or by 0.04 × 10²¹ V/m² where it is small.", "The remaining notes are on the crystal's structure and ground state.", "The ground state's bands, in r²SCAN, touch or overlap only slightly, and that functional can close a real gap."]}, "run_times": {"this_property": ["r²SCAN single point with electric field gradients (7 atoms, 2,700 k-points): 9 s on 16 vCPUs (AMD EPYC).", "r²SCAN single point with electric field gradients (7 atoms, 1,200 k-points): 11 s on 4 vCPUs (AMD EPYC).", "Together these used 3.1 vCPU-minutes."]}}